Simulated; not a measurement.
{"formula": "Ra3Sc2UO9", "space_group": "P-3m1", "property": "refractive index and optical absorption", "method": {"name": "r²SCAN by independent particles, moved to HSE06's gap, without excitons, local fields, phonons or spin–orbit coupling", "program": "dft", "known_error": "In our tests on 54 crystals with direct gaps over 1.2 eV, it missed the refractive index measured below the gap by 3% on average, while Abbe numbers were about a quarter too high, and absorption near the edge was often only half the measured."}, "notes": ["The onsets share the error of HSE06's gap. In our three tests on gaps that end in an empty f level, HSE06 without spin–orbit coupling lay 0 to 1.1 eV above the measured optical gap.", "The remaining notes are on the crystal's structure and ground state.", "Nearly all the compounds of Ra from which the hull is built are copies of like elements' compounds, so a missing competing phase is likelier than usual.", "Where empty 5f levels set the gap, that in r²SCAN can be far narrower than a hybrid functional's, and we haven't tested it against measurement.", "With spin–orbit coupling a gap in r²SCAN is usually too narrow, so it needn't be nearer the real one than the gap without."], "caution": "Some of these results are doubtful; see the notes after them.", "structure": {"cell": {"a": 6.012, "c": 7.411}, "sites": [["Ra", "1a", 0, 0, 0], ["Ra", "2d", "1/3", "2/3", 0.3207], ["Sc", "2d", "1/3", "2/3", 0.8511], ["U", "1b", 0, 0, 0.5], ["O", "3e", 0.5, 0, 0], ["O", "6i", 0.1639, 0.8361, 0.6629]], "relaxed_in": "r²SCAN", "starting_structure": "a guess, made by putting other elements into another crystal's structure, with its cell estimated from like compounds, by learned potentials and a fit to DFT's volumes"}, "values": {"refractive_index_at_long_wavelengths": 2.04, "electronic_permittivity": 4.16, "refractive_index_at_589_nm": 2.08, "refractive_index_at_589_nm_by_polarisation": {"across c": 2.09, "along c": 2.08}, "birefringence_at_long_wavelengths": 0.003, "birefringence_at_589_nm": 0.003, "abbe_number": 32, "onset_of_direct_absorption_at_1_per_μm_eV": 4.36, "onset_above_band_gap_eV": 0.9, "onset_of_direct_absorption_at_10_per_μm_eV": 4.6, "direct_absorption_at_589_nm_per_μm": 0, "efficiency_of_an_ideal_solar_cell_0.5_μm_thick_by_direct_absorption_percent": 0.5}, "ground_state": {"method": "r²SCAN", "program": "dft", "energy_above_hull_meV_per_atom": 0, "magnetic_order": "none"}, "notes_on_the_results": {"notes": ["Every transition is moved up by 1.53 eV, which makes the least direct gap 3.47 eV, as in HSE06. That is also its band gap, to within 0.02 eV.", "The transition across r²SCAN's least direct gap, at L, is forbidden or nearly so: its Kane energy 2|p|²/m is under 0.01 eV. No transition at that point up to 3.0 eV higher has a mean Kane energy of 1 eV.", "Direct absorption that is under 1 per μm, but can still matter in a thick piece, begins at the least direct gap of 3.47 eV.", "Some polarisation reaches 1 per μm at 3.81 eV, but from 4.02 to 4.34 eV none does, and only at 4.37 eV do they all. By axis, it is first reached at 4.37 eV across c and 3.81 eV along c. In between, the strongest absorption falls back to 0.49 per μm, at 4.28 eV.", "Up to 10 eV, the mean ε₂, smoothed by 0.1 eV, has peaks of 2.0 at 5.2 eV, 3.3 at 6.8 eV, 4.5 at 8.1 eV and 6.5 at 9.1 eV.", "With an empty 5f shell, the real absorption can begin far under HSE06's gap. UO₃'s begins about 1 eV under it (Wei et al., Chem. Sci. 16, 6744, 2025), and uranyl salts absorb from 2.5 eV (Skrodzki et al., Sci. Rep. 8, 11629, 2018), though our HSE06 gives UO₂F₂ a gap of 5.0 eV. If p, d or f levels of uranium form a band edge, spin–orbit coupling mixes them, which can brighten a weak or forbidden transition, though not one that parity forbids, and can shrink the spread between polarisations. r²SCAN misplaces the f levels of uranium, so the transitions from or to them are unreliable.", "Spin–orbit coupling, which is left out, narrows the least direct gap by 0.15 eV, and may move the onsets by as much.", "A weaker band lies below the main absorption, and the onset at 1 per μm may be either's."]}, "run_times": {"this_property": ["HSE06 single point with band energies (15 atoms, 36 k-points, bands at 3 k-points): 5.1 min on 16 vCPUs (Intel Xeon).", "r²SCAN single point with independent-particle optics, 2 runs (15 atoms, 100 k-points): 26 s (1 k-point for the optics, 60 empty bands) and 12 min (86 empty bands, k·p interpolation between the k-points) on 4 vCPUs (Intel Xeon).", "Together these used 2.2 vCPU-hours."]}}